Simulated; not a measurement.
{"material": "amorphous Sn₆₄Zn₂₅Ge₁₁ oxide", "family": "amorphous oxide semiconductors", "design": {"base": "Sn", "second": "Zn", "second_percent": 25, "third": "Ge", "third_percent": 11, "fourth": null, "fourth_percent": 0}, "nominal_atomic_percent": {"Ge": 4.0, "O": 63.64, "Sn": 23.27, "Zn": 9.09}, "method": "One cell of this glass, which learned potentials quenched from the melt and DFT then relaxed. One cell's values scatter about the glass's. Springs kept the hot anions from pairing. So fast a quench leaves more disorder than a real glass has, and the composition may really crystallise or unmix. VASP then calculated the cells in r²SCAN+rVV10 at one k-point, without spin. A cell counts as relaxed if no force is over 0.15 eV/Å. A learned potential proposes how the ions follow a strain or a field, and directions in which it slides are pinned. That can leave one cell's modulus a fifth too high. The moduli are Voigt's averages, an upper bound. Neighbours are counted within 1.32 times the cation's usual distance to its three nearest anions, and their means are over the cations. The mean bond length averages each kind of bond's median. The formation energy is from the elements' crystals and molecules, whose runs had their own cutoff and k-meshes, with no correction. The electrons' responses are plain r²SCAN's. The spectrum is of independent electrons on a finer mesh, with the empty bands raised by HSE06's shift. Tauc's line is fitted where α is 30,000 to 200,000 per cm, and no gap is given where it ends well below the cells' lowest transitions. The index is at 633 nm, from ε∞ in a finite field, with that spectrum's dispersion.", "check_against_measurements": {"summary": "Against measurements on dense films and bulk glasses of oxides and oxynitrides, this method's mean error, and its root-mean-square error in a change, were: density 1% low and 5% (45 cases); Young's modulus 18% low and 21% (29 cases); index 1% high and 3% (34 cases); dielectric constant κ 3% low and 37% (76 cases); Tauc gap 13% low and 23% (31 cases, and 1 with no value). Over amorphous materials of all sorts, they were 1% high and 2% for 50 bond lengths, and 1% high and 13% for 53 coordination numbers. No formation energy or thermal conductivity was compared.", "properties": {"density": {"bar": "met", "least_change_taken_as_resolved": "12%"}, "Young's modulus": {"bar": "missed, with an error in a change of 21% (23% among films), against a bar of 11% and 64% for predicting no change", "least_change_taken_as_resolved": "26%"}, "refractive index": {"bar": "missed, with an error in a change of 4.1% among films, against a bar of 3.5% and 19% for predicting no change", "least_change_taken_as_resolved": "7%"}, "dielectric constant κ": {"bar": "missed, with an error in a change of 37% (45% among films), against a bar of 15% and 90% for predicting no change", "least_change_taken_as_resolved": "57%"}, "mean bond length": {"bar": "missed, with an error in a change of 2.7% among films, against a bar of 2% and 22% for predicting no change", "least_change_taken_as_resolved": "4%"}, "mean coordination number": {"bar": "missed, with an error in a change of 13% (15% among films), against a bar of 10% and 69% for predicting no change", "least_change_taken_as_resolved": "17%"}}}, "atoms_in_the_cell": {"Ge": 4, "O": 63, "Sn": 23, "Zn": 9}, "density_g_per_cm3": 6.346, "youngs_modulus_gpa": 125.864, "mean_coordination": 5.472, "mean_bond_length_angstrom": 2.035, "formation_energy_ev_per_atom": -1.714, "bulk_modulus_gpa": 110.309, "shear_modulus_gpa": 48.046, "failures": [], "structure_from_the_learned_potential": {"cubic_cell_side_angstrom": 10.659, "positions_angstrom": {"Ge": [[3.447, 7.356, 3.41], [6.518, 0.521, 2.295], [5.863, 0.374, 5.792], [1.095, 6.635, 9.096]], "O": [[1.125, 8.162, 2.865], [6.251, 2.681, 10.521], [2.653, 7.7, 5.028], [7.191, 7.034, 5.476], [9.152, 5.05, 3.672], [1.726, 2.268, 4.28], [1.538, 5.031, 9.976], [7.326, 1.441, 5.586], [2.81, 10.394, 4.58], [0.546, 5.747, 7.488], [8.615, 7.734, 7.521], [2.884, 6.866, 8.42], [5.364, 0.955, 3.754], [8.94, 9.92, 6.04], [4.601, 7.376, 10.631], [7.939, 10.495, 3.375], [8.214, 1.555, 8.826], [6.36, 3.748, 5.334], [8.837, 9.695, 9.099], [9.758, 2.255, 6.115], [6.964, 2.248, 2.423], [5.568, 9.426, 5.157], [10.218, 9.779, 0.894], [4.944, 6.838, 4.132], [2.675, 2.802, 7.162], [3.99, 3.962, 4.692], [3.97, 3.186, 2.208], [6.599, 4.726, 2.856], [10.601, 10.624, 3.677], [9.973, 6.481, 9.556], [4.785, 5.508, 6.997], [1.036, 5.156, 4.505], [6.106, 9.769, 9.804], [6.234, 10.623, 7.454], [6.177, 2.974, 7.841], [4.313, 1.573, 9.289], [10.298, 2.079, 0.699], [4.88, 0.6, 1.255], [8.855, 7.791, 3.135], [0.383, 0.483, 8.97], [1.142, 3.529, 2.101], [10.639, 5.937, 1.503], [1.964, 0.31, 1.866], [8.638, 4.749, 6.159], [0.786, 10.482, 6.216], [8.805, 4.035, 8.591], [2.901, 5.918, 2.52], [8.8, 4.373, 0.593], [2.914, 9.819, 10.277], [6.912, 6.096, 9.14], [5.436, 7.964, 7.88], [2.267, 2.44, 10.559], [10.589, 7.661, 5.173], [9.6, 2.403, 3.447], [7.851, 0.301, 0.838], [2.936, 10.587, 7.64], [1.654, 7.474, 0.037], [4.532, 1.554, 5.961], [0.896, 8.316, 8.166], [7.882, 7.864, 0.329], [6.273, 9.314, 2.06], [3.526, 8.724, 2.232], [4.272, 4.789, 10.244]], "Sn": [[6.237, 1.107, 9.07], [9.184, 5.833, 7.814], [1.49, 9.143, 1.071], [4.254, 2.868, 0.213], [9.077, 0.833, 4.746], [2.476, 1.146, 5.992], [7.372, 5.327, 4.575], [5.324, 7.612, 5.92], [4.83, 9.246, 0.603], [4.584, 3.518, 6.643], [0.195, 4.117, 0.424], [8.083, 2.837, 7.095], [8.373, 9.174, 1.779], [4.83, 6.229, 8.918], [10.499, 6.561, 3.346], [10.19, 9.633, 7.627], [2.38, 0.974, 9.25], [9.415, 0.649, 10.239], [5.529, 3.097, 3.542], [0.6, 1.589, 2.555], [2.469, 4.082, 3.459], [7.321, 8.28, 9.034], [1.156, 9.262, 4.62]], "Zn": [[8.351, 3.574, 2.287], [8.962, 6.353, 0.559], [8.574, 8.315, 5.109], [10.239, 3.776, 4.93], [3.673, 0.234, 2.922], [2.843, 8.812, 8.393], [7.324, 4.151, 9.896], [1.476, 6.453, 6.037], [3.019, 6.087, 0.534]]}}, "structure_relaxed_by_dft": {"cubic_cell_side_angstrom": 10.651, "positions_angstrom": {"Ge": [[3.446, 7.354, 3.401], [6.518, 0.546, 2.287], [5.859, 0.4, 5.75], [1.106, 6.625, 9.087]], "O": [[1.122, 8.155, 2.829], [6.277, 2.653, 10.512], [2.642, 7.702, 5.018], [7.17, 7.052, 5.482], [9.129, 5.066, 3.696], [1.71, 2.26, 4.294], [1.547, 5.012, 9.961], [7.329, 1.476, 5.57], [2.815, 10.363, 4.541], [0.538, 5.728, 7.482], [8.617, 7.726, 7.515], [2.893, 6.858, 8.413], [5.368, 0.966, 3.773], [8.918, 9.925, 6.037], [4.626, 7.36, 10.634], [7.924, 10.495, 3.376], [8.237, 1.525, 8.787], [6.32, 3.761, 5.345], [8.843, 9.676, 9.092], [9.783, 2.25, 6.114], [6.944, 2.277, 2.428], [5.546, 9.436, 5.122], [10.219, 9.782, 0.879], [4.932, 6.823, 4.161], [2.602, 2.634, 7.313], [3.93, 3.945, 4.757], [3.957, 3.18, 2.24], [6.558, 4.755, 2.875], [10.575, 10.614, 3.656], [9.972, 6.475, 9.563], [4.756, 5.442, 7.05], [1.03, 5.161, 4.503], [6.116, 9.763, 9.788], [6.218, 10.61, 7.415], [6.202, 2.947, 7.836], [4.34, 1.565, 9.262], [10.297, 2.078, 0.678], [4.87, 0.652, 1.249], [8.842, 7.791, 3.119], [0.394, 0.492, 8.922], [1.14, 3.522, 2.099], [10.641, 5.914, 1.507], [1.963, 0.319, 1.878], [8.593, 4.738, 6.184], [0.773, 10.459, 6.178], [8.856, 4.006, 8.614], [2.906, 5.901, 2.528], [8.792, 4.374, 0.608], [2.932, 9.845, 10.256], [6.932, 6.065, 9.125], [5.453, 7.931, 7.883], [2.284, 2.432, 10.546], [10.572, 7.66, 5.157], [9.584, 2.407, 3.44], [7.859, 0.326, 0.832], [2.951, 10.536, 7.588], [1.668, 7.47, 0.033], [4.496, 1.569, 5.956], [0.894, 8.3, 8.145], [7.872, 7.862, 0.331], [6.251, 9.338, 2.029], [3.524, 8.718, 2.217], [4.288, 4.744, 10.262]], "Sn": [[6.257, 1.09, 9.046], [9.168, 5.82, 7.832], [1.511, 9.161, 1.038], [4.277, 2.803, 0.246], [9.074, 0.842, 4.741], [2.453, 1.1, 5.953], [7.345, 5.334, 4.597], [5.309, 7.657, 5.92], [4.799, 9.263, 0.571], [4.576, 3.482, 6.688], [0.194, 4.112, 0.414], [8.114, 2.83, 7.109], [8.358, 9.185, 1.773], [4.83, 6.2, 8.94], [10.487, 6.558, 3.339], [10.183, 9.616, 7.607], [2.383, 1.125, 9.066], [9.431, 0.643, 10.213], [5.511, 3.115, 3.568], [0.587, 1.589, 2.538], [2.454, 4.078, 3.471], [7.325, 8.264, 9.028], [1.147, 9.249, 4.575]], "Zn": [[8.329, 3.604, 2.301], [8.958, 6.358, 0.577], [8.56, 8.319, 5.088], [10.236, 3.777, 4.925], [3.676, 0.267, 2.908], [2.835, 8.817, 8.439], [7.329, 4.138, 9.898], [1.462, 6.475, 6.047], [3.02, 6.054, 0.542]]}}, "run_times": ["melt and quench on the learned potential PET-MAD-S 1.6 (with VASP's single points, to correct its pressure), 6 runs (99 atoms): 2,678 to 3,955 s each on 16 vCPUs (AMD EPYC, Intel Xeon).", "r²SCAN+rVV10 relaxation in VASP, 6 runs (99 atoms): 596 to 2,398 s each on 16 vCPUs (AMD EPYC, Intel Xeon).", "r²SCAN response to a field in VASP, 4 runs (99 atoms): 2,467 to 3,504 s each on 16 vCPUs (AMD EPYC).", "r²SCAN+rVV10 force constants in VASP, 4 runs (99 atoms): 1,335 to 2,168 s each on 16 vCPUs (AMD EPYC, Intel Xeon).", "r²SCAN+rVV10 elastic constants in VASP, 6 runs (99 atoms): 2,170 to 3,339 s each on 16 vCPUs (AMD EPYC, Intel Xeon).", "HSE06 levels in VASP, 4 runs (99 atoms): 314 to 563 s each on 16 vCPUs (AMD EPYC).", "r²SCAN optical spectrum in VASP, 4 runs (99 atoms): 1,595 to 3,776 s each on 16 vCPUs (AMD EPYC, Intel Xeon)."]}